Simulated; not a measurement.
{"formula": "Rb2KTlF6", "space_group": "P2_1/c", "property": "orbital make-up of the electronic states", "method": {"name": "r²SCAN, with Löwdin's projections of the states", "program": "our DFT code", "known_error": "In our tests on 61 crystals, our DFT code and VASP agreed within 0.05 eV on a centre and 1 point on a share nine times in ten, but another choice of orbitals often changes a share by 10 to 60% of itself, and typically moves a centre by 0.1 eV, or by 0.3 for an early metal's d and 0.7 for a metal's p."}, "notes": ["Our DFT code projects the states on free atoms' orbitals, made orthogonal by Löwdin's method, and our own script averages over energy, so counts and shares are approximate.", "A shell's centre is the mean energy of the middle 80% of its filled states, over all its element's atoms, and its marks are the means around their 10% and 90% points. Its count includes its share of the bonds, so a formally empty shell has one too.", "What a shell has below the lowest energy that is counted, as in the 2s bands of N, O and F, is left out, so its count can be short.", "Energies are from the valence-band top, and states are counted down to −12 eV, or −17 for Rb 4p, K 3p and Tl 6s. A shell may have gaps between its marks, so its centre is a mean and needn't be a level. Weight in a distant band can pull a mark far out, and the centre too.", "The shares of the highest filled and the lowest empty state are means over any states that are degenerate with them. Those within 0.3 eV can differ, since a flatter band nearby can outweigh that state.", "The rest of the states lies in shells that aren't named, such as most elements' outer s, or in no orbital, as between the atoms. At the lowest empty state it is so large that the named shells are a poor description. Most metals' empty p shells aren't projected on, so their neighbours' counts and shares take in part of that weight.", "These states are calculated without spin–orbit coupling, which would split Rb 4p and Tl 6p.", "The remaining notes are on the crystal's structure and ground state.", "The gap of a halide in r²SCAN is typically 25 to 35% too narrow, by our tests."], "caution": "The crystal's structure or ground state is in some doubt; see the notes after the results.", "structure": {"cell": {"a": 6.443, "b": 6.62, "c": 11.196, "beta": 125.05}, "sites": [["Rb", "4e", 0.2364, 0.0467, 0.7494], ["K", "2a", 0, 0, 0], ["Tl", "2d", 0.5, 0, 0.5], ["F", "4e", 0.1881, 0.1872, 0.4589], ["F", "4e", 0.2662, 0.7322, 0.4493], ["F", "4e", 0.3584, 0.0332, 0.2723]], "relaxed_in": "r²SCAN", "starting_structure": "a calculated one from the Alexandria database"}, "values": {"filled_shells": {"Rb 4p": {"electrons_per_atom": 6.0, "centre_eV": -7.07, "lower_mark_eV": -7.1, "upper_mark_eV": -7.0}, "K 3p": {"electrons_per_atom": 6.0, "centre_eV": -9.39, "lower_mark_eV": -9.4, "upper_mark_eV": -9.2}, "Tl 6s": {"electrons_per_atom": 0.6, "centre_eV": -4.08, "lower_mark_eV": -4.1, "upper_mark_eV": -4.0}, "Tl 6p": {"electrons_per_atom": 0.5, "centre_eV": -1.95, "lower_mark_eV": -4.0, "upper_mark_eV": -1.6}, "F 2p": {"electrons_per_atom": 5.7, "centre_eV": -0.96, "lower_mark_eV": -2.5, "upper_mark_eV": -0.3}}, "shares_within_0.3_eV_of_the_valence_band_top_percent": {"F 2p": 89, "the rest": 11}, "shares_within_0.3_eV_of_the_conduction_band_bottom_percent": {"Tl 6s": 38, "F 2p": 27, "the rest": 35}, "shares_of_the_highest_filled_state_percent": {"F 2p": 89, "the rest": 11}, "shares_of_the_lowest_empty_state_percent": {"Tl 6s": 33, "F 2p": 23, "the rest": 43}}, "ground_state": {"method": "r²SCAN", "program": "our DFT code", "energy_above_hull_meV_per_atom": 0, "magnetic_order": "none"}, "notes_on_the_results": {"notes": ["The highest energy at which Rb 4p holds most of the states is −6.97 eV, and the next band begins 2.80 eV above that. The highest energy at which K 3p holds most of the states is −9.32 eV, and the next band begins 1.10 eV above that.", "The remaining notes are on the crystal's structure and ground state.", "Learned potentials relaxed some other structures of this formula and put them higher, and DFT didn't calculate them, so one may still be lower."]}, "run_times": {"this_property": ["Our DFT code, r²SCAN single point with density of states (20 atoms, 48 k-points, 486-point k-mesh for the density of states): 44 s on 16 vCPUs (Intel Xeon)."]}}